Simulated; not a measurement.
{"subject": "Diffusion of one Na adatom on Cu(110)", "series": ["Adatoms on Cu(110), in which the adatom changes", "Na adatoms on metals' fcc (110) faces, in which the substrate's metal changes"], "substrate": "The cell has Cu₈₄ and one adatom, in 10.07 × 10.68 Å at 90°, and is 23.1 Å high. It was cut from the fcc crystal (a = 3.561 Å in r²SCAN+rVV10), with close-packed rows along x, and its lowest 36 atoms are held. The clean slab was relaxed in each semilocal method, also from one random shake, which found nothing lower by over 0.02 eV. No other reconstruction was tried, whatever the real face does.", "method": {"r²SCAN+rVV10": "Plane-wave PAW in the DFT code, with a cutoff of 450 eV (the middle of a smooth one), 3 × 3 k-points centred on Γ, Gaussian smearing of 0.15 eV extrapolated to zero, and a dipole correction. Sites and saddles were run without spin, unless a test of each found a lower magnetic state. Each site and saddle is converged to 0.03 eV/Å on DFT's own forces, and each saddle's DFT curvature along its path is negative or nearly zero, unless a doubt says otherwise. Forces had an SCF tolerance of 1e-6 eV an atom, which is looser than the default. Each energy had the default, and the program's search for lower electronic states.", "PBEsol": "Converged in the same way at its own lattice constant (+0.1%), with a cutoff of 420 eV. Its points began at r²SCAN+rVV10's, and it had no search of its own for other sites or paths.", "RPBE": "Converged in the same way at its own lattice constant (+3.2%), with a cutoff of 420 eV. Its points began at r²SCAN+rVV10's, and it had no search of its own for other sites or paths.", "search": "The learned potential PET-MAD-S v1.6.0, corrected to this case's 18 r²SCAN+rVV10 points, proposed the structures. From 7 unlike places it found 1 site and traced 2 paths between sites, and 2 exchanges with one surface atom, of which DFT followed the lowest if it came within about 0.6 eV of the hops. Every energy here is DFT's, but which sites a saddle joins, and the stability of each point in other directions, rest on that corrected potential.", "left_out": "The energies have no zero-point or thermal part, and no spin–orbit coupling. The cell is neutral, and the surface has no defects but those named."}, "known_errors": ["Against 87 measured barriers on flat faces, mostly of metals, r²SCAN+rVV10's median error is 26% (0.08 eV), more often too high than too low, which misses our mark of 20%. Between cases that share an adatom or a substrate and differ by over 0.1 eV, it has the right order in 169 of 186 pairs, with a mean error of 47% of the mean difference. The measurements have errors too, and those of different laboratories sometimes differ severalfold. On the 67 that all three have, the median errors are 25% in r²SCAN+rVV10, 26% in PBEsol and 19% in RPBE.", "Against 26 measured adsorption energies of metal atoms, nearly all on metals, r²SCAN+rVV10's median error is 26% (0.53 eV; always guessing the measured median gives 15%), and it binds too strongly in 21. That misses our mark of 10%.", "A harder search from other starts, begun on another potential, was made for 24 random cases of this sort. It changed none of 31 barriers by over 0.03 eV, and 2 more had a value in only one of the searches. Rearranged structures are only met by chance, and it met one over 0.1 eV below the usual search's lowest in 1 of those cases. In one its lowest site was 1.6 eV (20%) higher.", "In 15 random cases on flat metals, two more layers with a finer k-mesh and more vacuum changed barriers by a mean of 0.01 eV (2% of their mean size) and at most 0.03 eV, and adsorption energies by a mean of 0.04 eV (1% or less of their mean size) and at most 0.14 eV. In 1 case the larger cell gave no barrier. In one more the two cells' lowest sites were unlike structures, 2.8 eV apart.", "In 11 random cases on flat metals, a wider cell changed barriers by a mean of 0.01 eV (3% of their mean size) and at most 0.07 eV, and adsorption energies by a mean of 0.04 eV (1% of their mean size) and at most 0.11 eV. In one more the two cells' lowest sites were unlike structures, 1.1 eV apart."], "meanings": "An adsorption energy is from the clean slab and the free atom, and is negative where the atom binds. A barrier for hopping is the highest saddle on the lowest route that was found from the adatom's lowest site to a copy of it, less that site's energy. A structure counts as rearranged, and not as a site, if an atom of the slab has left its place, or if the adatom lies over 2 Å below where it would touch the slab from above (by covalent radii). In an exchange the adatom takes a surface atom's place, and that atom becomes the adatom. Its barrier also counts from the lowest site.", "energies_eV": {"barrier for hopping, in the easiest direction": {"r²SCAN+rVV10": 0.046, "PBEsol": 0.055, "RPBE": 0.053}, "barrier for hopping, in any other direction": {"r²SCAN+rVV10": 0.4, "PBEsol": 0.405, "RPBE": 0.392}, "barrier for exchange with a surface atom": {"r²SCAN+rVV10": 0.784, "PBEsol": 0.786, "RPBE": 0.574}, "adsorption energy": {"r²SCAN+rVV10": -2.11, "PBEsol": -2.078, "RPBE": -1.686}}, "agreement_between_methods": ["The barrier for hopping spans 0.009 eV among these 3 methods, or 18% of their mean size.", "The adsorption energy spans 0.424 eV among these 3 methods, or 22% of their mean size.", "Of the easiest hop and exchange, the easiest hop is lower in r²SCAN+rVV10, PBEsol and RPBE.", "They agree on the sign of each energy that more than one of them gives."], "rates_per_second": {"about": "At 25, 100, 250 and 400 °C, for crossing one copy of that saddle from the site that its barrier counts from, by transition-state theory with no tunnelling or recrossing. Every method takes r²SCAN+rVV10's prefactors, which treat the adatom alone, on a held slab, as a quantum harmonic oscillator. The prefactors haven't been checked against measurements, and an error of 0.1 eV in a barrier changes a rate 49-fold at 25 °C and 5.6-fold at 400 °C.", "hopping, in the easiest direction": {"prefactor": "1.5e12, 1.5e12, 1.5e12, 1.5e12 (from vibrations of 1.7, 3.4 and 4.9 THz at the site, and 3.7 and 4.9 THz across the saddle)", "note": "The barrier is under 3 kT from 25 °C in r²SCAN+rVV10, PBEsol and RPBE. The motion is then no longer by separate hops, and the rate is only a scale.", "r²SCAN+rVV10": "2.5e11, 3.6e11, 5.5e11, 6.9e11", "PBEsol": "1.8e11, 2.8e11, 4.5e11, 5.9e11", "RPBE": "1.9e11, 2.9e11, 4.7e11, 6.1e11", "fastest_over_slowest": "1.4, 1.3, 1.2, 1.2"}, "hopping, in any other direction": {"prefactor": "2.7e12, 2.6e12, 2.6e12, 2.6e12 (from vibrations of 1.7, 3.4 and 4.9 THz at the site, and 2.0 and 5.3 THz across the saddle)", "r²SCAN+rVV10": "4.6e5, 1.0e7, 3.7e8, 2.7e9", "PBEsol": "3.8e5, 9.0e6, 3.3e8, 2.5e9", "RPBE": "6.3e5, 1.3e7, 4.4e8, 3.1e9", "fastest_over_slowest": "1.7, 1.5, 1.3, 1.3"}, "exchange with a surface atom": {"prefactor": "1.5e12, 1.5e12, 1.5e12, 1.5e12 (assumed to be that for hopping in the easiest direction, so these rates may be tenfold off or more)", "r²SCAN+rVV10": "8.5e-2, 3.9e1, 4.3e4, 2.1e6", "PBEsol": "7.9e-2, 3.7e1, 4.1e4, 2.0e6", "RPBE": "3.0e2, 2.7e4, 4.5e6, 7.7e7", "fastest_over_slowest": "3.8e3, 7.3e2, 1.1e2, 39"}}, "routes_in_r²SCAN+rVV10": {"barrier for hopping, in the easiest direction": "The route runs along the close-packed rows. On the corrected potential the route has 1 move, of 2.5 Å, and advances by (-2.5, 0.0) Å.", "barrier for hopping, in any other direction": "The route runs across the close-packed rows. On the corrected potential the route has 1 move, of 3.6 Å, and advances by (0.0, 3.6) Å.", "barrier for exchange with a surface atom": "On the corrected potential the Cu atom that is pushed out ends 4.7 Å from where the adatom was, across the close-packed rows."}, "sites_and_saddles_in_r²SCAN+rVV10": {"lowest site": {"place": "a hollow of the trough", "nearest_neighbours_A": "2 Cu at 2.94, 2 Cu at 2.95, 1 Cu at 3.01", "height_over_the_clean_slab's_outermost_atom_A": 1.91, "most_displaced_atom_of_the_slab": "Cu, by 0.06 Å", "adatom's_Bader_charge_e": 0.82, "adatom's_Hirshfeld_moment_muB": 0.0, "change_in_the_work_function_eV": -1.02, "atoms_around_the_adatom_A": "Na 0.00 0.00 0.00; Cu 1.25 -1.83 -1.93; Cu -1.26 -1.83 -1.93; Cu 1.25 1.84 -1.93; Cu -1.26 1.84 -1.93; Cu -0.01 0.01 -3.01; Cu 2.50 0.01 -3.02; Cu -2.51 0.01 -3.02"}, "saddle of the hop in the easiest direction": {"energy_over_the_lowest_site_eV": 0.046, "place": "a long bridge, in the trough", "nearest_neighbours_A": "2 Cu at 2.74, 1 Cu at 3.25, 1 Cu at 3.26", "height_over_the_clean_slab's_outermost_atom_A": 1.93, "most_displaced_atom_of_the_slab": "Cu, by 0.12 Å", "adatom's_Bader_charge_e": 0.82, "adatom's_Hirshfeld_moment_muB": 0.0, "change_in_the_work_function_eV": -1.04, "adatom's_rough_share_of_the_motion_along_the_path": 1.0, "atoms_around_the_adatom_A": "Na 0.00 0.00 0.00; Cu 0.00 1.89 -1.98; Cu 0.00 -1.89 -1.98; Cu -1.24 0.00 -3.01; Cu 1.24 0.00 -3.01; Cu -2.50 1.80 -1.91; Cu 2.50 1.80 -1.91; Cu -2.50 -1.80 -1.91; Cu 2.50 -1.80 -1.91"}, "saddle of the hop in another direction": {"energy_over_the_lowest_site_eV": 0.4, "place": "a short bridge, on a row", "nearest_neighbours_A": "2 Cu at 2.73", "height_over_the_clean_slab's_outermost_atom_A": 2.35, "most_displaced_atom_of_the_slab": "Cu, by 0.07 Å", "adatom's_Bader_charge_e": 0.83, "adatom's_Hirshfeld_moment_muB": 0.0, "change_in_the_work_function_eV": -1.44, "adatom's_rough_share_of_the_motion_along_the_path": 0.98, "atoms_around_the_adatom_A": "Na 0.00 0.00 0.00; Cu 1.27 0.01 -2.42; Cu -1.28 0.01 -2.41; Cu -0.01 -1.78 -3.48; Cu -0.01 1.80 -3.48; Cu 3.76 0.01 -2.34; Cu 1.25 -3.55 -2.34; Cu -1.27 -3.55 -2.34; Cu -3.77 0.01 -2.34; Cu 1.25 3.57 -2.34; Cu -1.27 3.57 -2.34"}, "saddle of the exchange": {"energy_over_the_lowest_site_eV": 0.784, "nearest_neighbours_A": "1 Cu at 2.88, 1 Cu at 2.93, 1 Cu at 2.95, 1 Cu at 2.98, 1 Cu at 3.14, 1 Cu at 3.17", "height_over_the_clean_slab's_outermost_atom_A": 1.48, "most_displaced_atom_of_the_slab": "Cu, by 1.94 Å, with its neighbours 1 Cu at 2.27, 1 Cu at 2.37, 1 Cu at 2.48, 1 Cu at 2.70, 1 Cu at 2.71, 1 Na at 2.93 Å", "adatom's_Bader_charge_e": 0.81, "adatom's_Hirshfeld_moment_muB": 0.0, "change_in_the_work_function_eV": -0.68, "adatom's_rough_share_of_the_motion_along_the_path": 0.14, "atoms_around_the_adatom_A": "Na 0.00 0.00 0.00; Cu -0.04 2.44 -1.53; Cu -0.75 -2.77 -0.61; Cu 1.21 0.59 -2.62; Cu -1.30 0.59 -2.61; Cu 2.51 -1.16 -1.48; Cu -2.51 -1.25 -1.47; Cu 2.46 2.36 -1.48; Cu -2.54 2.37 -1.48; Cu 1.15 -2.92 -2.52; Cu -0.05 -1.16 -3.87"}, "end of the exchange": {"nearest_neighbours_A": "2 Cu at 2.91, 1 Cu at 2.93, 1 Cu at 2.98, 1 Cu at 2.99, 1 Cu at 3.24, 1 Cu at 3.48", "height_over_the_clean_slab's_outermost_atom_A": 1.21, "most_displaced_atom_of_the_slab": "Cu, by 2.76 Å, with its neighbours 1 Cu at 2.32, 1 Cu at 2.33, 1 Cu at 2.38, 1 Cu at 2.55, 1 Cu at 2.98, 1 Na at 2.99 Å", "adatom's_Bader_charge_e": 0.82, "adatom's_Hirshfeld_moment_muB": 0.0, "change_in_the_work_function_eV": -0.56, "atoms_around_the_adatom_A": "Na 0.00 0.00 0.00; Cu 2.56 -0.54 -1.26; Cu 1.21 1.21 -2.36; Cu -2.62 -0.48 -1.21; Cu -1.31 1.24 -2.37; Cu -1.77 -2.41 -0.12; Cu -0.06 3.00 -1.23; Cu 1.20 -2.29 -2.32; Cu -1.31 -2.29 -2.39; Cu -0.05 -0.53 -3.59; Cu 2.43 3.00 -1.21; Cu -2.57 3.01 -1.21"}}, "clean_surface": {"work_function_eV": {"r²SCAN+rVV10": 4.44, "PBEsol": 4.48, "RPBE": 4.18}, "top_layer's_d_band_centre_from_the_Fermi_level_eV": {"r²SCAN+rVV10": {"Cu": -2.43}}}, "free_atom": {"moment_muB": {"r²SCAN+rVV10": 1.0, "PBEsol": 1.0, "RPBE": 1.0}}, "run_times": ["r²SCAN+rVV10 relaxation of a bulk metal in the DFT code (1 atoms): 8 s on 8 vCPUs (AMD EPYC).", "r²SCAN+rVV10 relaxation of a clean slab (84 atoms): 425 s on 16 vCPUs (AMD EPYC).", "search for sites and paths on the learned potential PET-MAD-S v1.6.0 (85 atoms): 105 s on 8 vCPUs (Intel Xeon).", "r²SCAN+rVV10 single points that steer the search in the DFT code, 4 runs (85 atoms): 12 to 26 s each on one H100.", "search for sites and paths on the learned potential PET-MAD-S v1.6.0, corrected to the DFT points so far, 2 runs (85 atoms): 238 to 389 s each on 8 vCPUs (AMD EPYC, Intel Xeon).", "r²SCAN+rVV10 points that settle a minimum, and its search for lower states, in the DFT code, 2 runs (85 atoms): 48 to 52 s each on one H100.", "r²SCAN+rVV10 points that settle a saddle, and its search for lower states, in the DFT code, 3 runs (85 atoms): 43 to 53 s each on one H100.", "r²SCAN+rVV10 single point of a clean slab, with the search for lower states, in the DFT code (84 atoms): 434 s on 16 vCPUs (AMD EPYC).", "r²SCAN+rVV10 states of a free atom in the DFT code (1 atoms): 26 s on 8 vCPUs (AMD EPYC).", "r²SCAN+rVV10 single points for the adatom's vibrations in the DFT code, 3 runs (85 atoms): 20 to 42 s each on one H100.", "PBEsol relaxation of a bulk metal in the DFT code (1 atoms): 7 s on 8 vCPUs (AMD EPYC).", "PBEsol relaxation of a clean slab, 2 runs (84 atoms): 30 to 245 s each on 16 vCPUs (AMD EPYC).", "PBEsol single point of a clean slab, with the search for lower states, in the DFT code (84 atoms): 241 s on 16 vCPUs (AMD EPYC).", "PBEsol states of a free atom in the DFT code (1 atoms): 9 s on 8 vCPUs (AMD EPYC).", "PBEsol points that settle a minimum, and its search for lower states, in the DFT code (85 atoms): 36 s on one H100.", "PBEsol points that settle a saddle, and its search for lower states, in the DFT code, 3 runs (85 atoms): 31 to 37 s each on one H100.", "RPBE relaxation of a bulk metal in the DFT code (1 atoms): 6 s on 8 vCPUs (AMD EPYC).", "RPBE relaxation of a clean slab, 2 runs (84 atoms): 29 to 254 s each on 16 vCPUs (AMD EPYC).", "RPBE single point of a clean slab, with the search for lower states, in the DFT code (84 atoms): 245 s on 16 vCPUs (AMD EPYC).", "RPBE states of a free atom in the DFT code (1 atoms): 10 s on 8 vCPUs (AMD EPYC).", "RPBE points that settle a minimum, and its search for lower states, in the DFT code (85 atoms): 36 s on one H100.", "RPBE points that settle a saddle, and its search for lower states, in the DFT code, 3 runs (85 atoms): 33 to 40 s each on one H100."]}